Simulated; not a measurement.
{"formula": "Al5C3N", "space_group": "P6_3mc", "property": "point defect", "of": {"defect": "C vacancy", "site": ["C", "2b", "1/3", "2/3", 0.9817]}, "method": {"name": "DD-RSH-CAM supercell at one k-point, with the atoms held where r²SCAN left them after a search in PBEsol, and corrected for its size", "program": "VASP 6.6.1, with our DFT code for the band gap and the permittivities, and pydefect 0.10.1 for the correction", "known_error": "Seven anion vacancies' levels were 0.2 eV from measured ones on average."}, "notes": ["Charges from +4 to 0 were calculated, in a supercell of 126 atoms whose images lie 8.7 Å apart. There, at one mean-value k-point, away from Γ, VASP relaxed twelve defect structures with PBEsol, and then, with r²SCAN, the best at each charge that the defect held. A relaxation stops, often at its first step in the second functional, once it is predicted to gain under 4 meV more in the first or 8 meV in the second, and that gain is counted. One that runs out of steps may have up to 50 meV left. The size correction (after Kumagai and Oba) uses a static permittivity of 13.8 to 14.4 by axis. Of three sites it is on the one that is lowest at a charge of +4, by 0.27 and 3.14 eV in PBEsol. Its other charges were started only there, and on another site its levels may differ.", "The exact exchange is cut off at 7.0 Å, the radius of a sphere of the supercell's volume, but the nearest images lie only 8.7 Å apart. So electrons partly exchange with their own copies, which lowers the valence band, and can put a level in DD-RSH-CAM too high in the gap by some tenths of an eV.", "The remaining notes are on the crystal's structure and ground state.", "A real form can lie above another if it is made at high pressure or temperature. DFT can also misrank two forms, as r²SCAN puts rutile above anatase, and hcp Co above bcc.", "The gap in r²SCAN is typically 20 to 30% too narrow, by our tests."], "caution": "Some of these results are doubtful; see the notes after them.", "structure": {"cell": {"a": 3.289, "c": 21.682}, "sites": [["Al", "2a", 0, 0, 0], ["Al", "2a", 0, 0, 0.1883], ["Al", "2b", "1/3", "2/3", 0.0846], ["Al", "2b", "1/3", "2/3", 0.3028], ["Al", "2b", "1/3", "2/3", 0.8946], ["C", "2a", 0, 0, 0.0985], ["C", "2a", 0, 0, 0.3455], ["C", "2b", "1/3", "2/3", 0.9817], ["N", "2b", "1/3", "2/3", 0.218]], "relaxed_in": "r²SCAN", "starting_structure": "a measured one from the Crystallography Open Database"}, "values": {"host_band_gap_eV": 1.89, "stable_charges": [2, 1, 0], "further_charges_may_be_stable": true, "transition_levels": [{"charges": "+2/+1", "above_valence_band_eV": 1.5, "below_conduction_band_eV": 0.39}, {"charges": "+1/0", "above_valence_band_eV": 1.63, "below_conduction_band_eV": 0.26}]}, "ground_state": {"method": "r²SCAN", "program": "our DFT code", "energy_above_hull_meV_per_atom": 55, "magnetic_order": "none"}, "notes_on_the_results": {"notes": ["VASP then ran DD-RSH-CAM on three of the defect's structures and on the perfect cell, with the atoms held. Those are the states that were stable in r²SCAN or might become so, and the hybrid hasn't tested any other charge. The valence-band top is the perfect cell's highest level, moved by r²SCAN's step from its k-point to the true top, and the gap of 1.9 eV is DD-RSH-CAM's by our DFT code. DD-RSH-CAM's share of exact exchange falls from 100% at short range to 15% at long range, which is the inverse of the crystal's electronic permittivity, and is half way between at 0.4 Å.", "As the Fermi level rises through the gap, the defect's charge goes from +2 to +1, then 0. (+2/+1) lies 1.50 eV above the valence-band top and 0.39 eV below the conduction-band bottom. (+1/0) lies 1.63 eV above the valence-band top and 0.26 eV below the conduction-band bottom. No negative state was found to be stable in the gap.", "Counting from the valence-band top, the study from r²SCAN's energies, in HSE06's gap of 1.6 eV, has (+2/+1) at 1.33 eV; (+1/0) at 1.57 eV. That puts (+2/+1) 0.30 eV and (+1/0) 0.06 eV below HSE06's conduction-band bottom.", "At a charge of +2, its 5 nearest Al (at first 1.89 to 2.23 Å away) move by up to 0.5 Å outwards. At a charge of +1, with one unpaired electron, its 5 nearest Al (at first 1.89 to 2.23 Å away) move by up to 0.3 Å outwards and 0.1 Å inwards. At a charge of 0, its 5 nearest Al (at first 1.89 to 2.23 Å away) move by up to 0.2 Å outwards and 0.2 Å inwards.", "No run was made at a negative charge, since the search stops where PBEsol shows no level of the defect's own for more electrons, so such a state isn't ruled out. Not every starting structure settled in the search for a distortion that traps an electron at a charge of +2, so a lower state at a charge of +1 may have been missed.", "The charge +1 is stable by only 0.06 eV, which is within this method's error, so it may not be stable at all.", "The remaining notes are on the crystal's structure and ground state.", "Another structure of this formula, one from the Materials Project in space group P6_3/mmc, lies 9 meV per atom below the crystal."]}, "run_times": {"this_property": ["Our DFT code, r²SCAN DFPT permittivity and Born charges with their ground state (18 atoms, 128 k-points, further k-points of its own for the field's response): 14 s on 16 vCPUs (AMD EPYC).", "Our DFT code, RPA@r²SCAN dielectric matrix at one q-point with its ground state (18 atoms, 9 k-points, 848 empty bands, 150 eV screening cutoff): 49 s on 16 vCPUs (AMD EPYC).", "Our DFT code, DD-RSH-CAM single point (18 atoms, 128 k-points): 35 s on 16 vCPUs (AMD EPYC).", "Our DFT code, r²SCAN single point (18 atoms, 98 k-points): 10 s on 4 vCPUs (AMD EPYC).", "Our DFT code, HSE06 single point (18 atoms, 128 k-points): 36 s on 16 vCPUs (AMD EPYC).", "Our DFT code, r²SCAN single point with band energies (18 atoms, 162 k-points, bands at 4 k-points): 32 s on 4 vCPUs (Intel Xeon).", "Our DFT code, r²SCAN DFPT Γ-point phonons, permittivity and Born charges with their ground state (18 atoms, 128 k-points, further k-points of its own for the field's response): 39 s on 16 vCPUs (AMD EPYC).", "pydefect, finite-size charge corrections, 21 runs: 2 to 8 s each on 4 vCPUs, summing to 70 s.", "Its runs, timed or not, include those on the perfect crystal, and the semilocal search for the defect's structures."]}}